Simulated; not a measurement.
{"formula": "Y8Mg2In", "space_group": "C2/m", "property": "magnetic moments under pressure", "method": {"name": "r²SCAN, from cells of slightly less and more volume with the shape and atoms relaxed, at 0 K", "program": "dft", "known_error": "In our tests of r²SCAN on three strongly magnetic metals, the net moment's fall with pressure was within 12% of the measured one in two of them, but three times too small in YFe₂, and in 29 crystals whose d ln m/d ln V was 1 or more, another meta-GGA found no magnetic order in half, and typically differed by a factor of two in the rest."}, "caution": "The crystal's structure or ground state is in some doubt; see the notes after the results.", "structure": {"cell": {"a": 16.474, "b": 5.358, "c": 8.612, "beta": 120.34}, "sites": [["Y", "4i", 0.0942, 0, 0.4523], ["Y", "4i", 0.1812, 0, 0.9466], ["Y", "4i", 0.3635, 0, 0.8164], ["Y", "4i", 0.4348, 0, 0.2802], ["Mg", "4i", 0.2733, 0, 0.3832], ["In", "2a", 0, 0, 0]], "relaxed_in": "r²SCAN", "starting_structure": "a calculated one from the Alexandria database"}, "values": {"log_moment_slope_with_log_volume": 4.01, "hydrostatic_bulk_modulus_GPa": 44.0}, "ground_state": {"method": "r²SCAN", "program": "dft", "energy_above_hull_meV_per_atom": 36, "magnetic_order": "ferromagnetic", "kind_of_order_is_decided_in_this_method": false}, "notes_on_the_results": {"notes": ["With 2% less and more volume (steps of 0.02 in ln V), and the shape and atoms relaxed, in the same magnetic order, the pressure changes by +0.91 and −0.85 GPa, which is a bulk modulus of 44.0 GPa. Each 1% of volume changes a by 0.31%, b by 0.35% and c by 0.34%, and the angles too.", "The integral of the spin density's size, which is 0.08 μB per atom, changes by −8.34% when squeezed and by +7.71% when stretched, so d ln m/d ln V is 4.01. The net moment changes by −0.020 and +0.020 μB per formula unit.", "The remaining notes are on the crystal's structure and ground state.", "The magnetic order is undecided, since the lowest states are too close to rank with confidence. DFT often gives a metal weak moments that the real one lacks, so this one's may not be real."]}, "run_times": {"this_property": ["r²SCAN relaxation in a fixed cell, 7 runs (11 atoms, 288 k-points, spin-polarised): from 61 s (1 step) to 2.1 min (4 steps) on 16 vCPUs (AMD EPYC), summing to 11 min."]}}